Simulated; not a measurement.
{"defect": "interstitial Fe", "place": "1.5 Å into the Si from interface 1, Si(001) under SiO₂", "stack": "SiO₂ on Si(001) (model 2)", "series": ["an interstitial at one place by the interface (at atom O238) in a stack of SiO₂ on Si(001) (model 2), by its element"], "model": "The clean cell has 257 atoms and is 12.2 × 12.2 Å in the plane. It repeats 18 Å of Si and 12 Å of amorphous SiO₂, with no vacuum. In the plane the Si has r²SCAN's lattice constant (a = 5.444 Å). The film is one small, fully bonded network of about 2.2 g/cm³, which stands in for the glass. The channel's atoms with one, two and three bonds to O number 5, 4 and 3 at interface 1, and 3, 4 and 5 at interface 2. The cell is one of 48 networks that were annealed by switching bonds under a model of springs, with six H atoms on chosen sorts of site. The learned potential PET-MAD relaxed the lowest, and r²SCAN chose among eight for a low energy, a clean gap, a small field in the channel and a usual density. The cell was aged until 47 anneals and pushes with PET-MAD proposed nothing that r²SCAN put 0.01 eV lower. r²SCAN then relaxed its atoms and its period. A real interface has many local structures, and this is only one.", "method": "Plane-wave PAW DFT in our DFT code, with waves that fade out about a cutoff of 510 eV and end at 561, the one k-point (¼, ¼, ¼) and 0.01 eV of Gaussian smearing. The meta-GGA r²SCAN and the screened hybrid HSE06 each relaxed all the atoms, at a fixed lattice. The learned potential PET-MAD, which knows no charge, relaxed 72 starts near this site and proposed 27 forms. Rough neutral single points, and then the relaxed states' orbitals, suggested which charges could be stable with the Fermi level between about -1.6 and 2.7 eV on HSE06's scale below. No charge past ±4 was tried, nor past ±2 in a cell that differs from the clean one only by an O atom or an added H. r²SCAN relaxed the likeliest forms, and some that were built by rule, with the charge +4, +3, +2, +1, 0, −1, −2, −3 or −4. In each charge that it held, it also relaxed any new form among the lowest two that another learned potential found from those forms and 32 or more distortions. That search had two rounds, whose starts and forms are counted together, repeats included. The second had more and other distortions, and handed up to twice as many forms to r²SCAN. HSE06 relaxed the lowest of them and further starts, with the charge +3, +2, +1, 0, −1 or −2. Each charge's lowest state was then solved again, in every functional, with a free spin and a search for lower electronic states. A charge counts only if it stays at the defect. Its periodic images are removed by this study's own solution of Komsa and Pasquarello's model, with a Gaussian charge and a fitted dipole between layers of calculated permittivity, lined up at the far atoms. As a check, HSE06 relaxed each state again in a cell of twice the area, without that search. A layer's band edges are calculated apart, in the same functional on a k-mesh, and lined up by the potential at its inner atoms. They are the bulk material's, and lack a thin layer's confinement, though a monolayer's are those of the lone sheet. A crystal's have r²SCAN's shift from spin–orbit coupling, which nothing else has, and a glass's lie in the tails of its bands. No energy has vibrations or temperature.", "known_errors": "Against 10 measured levels of dangling bonds at Si and SiC under SiO₂, HSE06 was 0.58 eV off on average (28% of the gap). That failed our check, as it did no better between like cases than predicting no change. On Si its +1/0 levels were on average 0.31 eV too low (28%), and its 0/−1 levels 0.13 eV too high (12%). On SiC those of a C adatom over a second-layer C, which may not be the measured centre, were 2.01 eV too high (62%). Against 46 measured levels of main-group defects in bulk crystals, placed in the middle of such stacks' channels, HSE06 gave a value for 43, and was 0.13 eV off on average (7% of the gap). That missed our marks, but beat predicting no change between like cases. Against 24 measured levels of transition metals placed likewise, HSE06 was 0.18 eV off on average (13% of the gap). That passed our check. Against 9 measured levels in insulators, which are less surely assigned, HSE06 gave a value for 7, and was 0.54 eV off on average (8% of the insulator's calculated gap), mostly too low. That missed our marks, but beat predicting no change between like cases. Against 36 measured valence offsets at insulators, HSE06 was 0.73 eV off on average (36% of their size), mostly too low. That missed our marks, but beat predicting no change between like cases. HSE06's isotropic hyperfine couplings were a median of 22% from 9 measured ones. That missed our marks, but beat predicting no change between like cases. This stack's HSE06 barrier for holes from Si into amorphous SiO₂, as a mean over its interfaces, is 0.73 eV (16%) under the median of 4 laboratories' measurements. This stack's HSE06 barrier for electrons from the valence edge of Si into amorphous SiO₂, as a mean over its interfaces, is 0.51 eV (12%) under the median of 2 laboratories' measurements. A 4×4 k-mesh moved r²SCAN's formation energies of seven defects by up to 0.03 eV (about 1%) in a stack on Si that is 12 Å wide, and a Si vacancy's by 0.18 eV (about 5%) in one of 11 Å. The search for forms had one round unless the method says two, and it can miss a lower one, above all in a glass. After one round, a harder search put some charge over 0.1 eV lower in r²SCAN in 18 of 70 random defects, by 0.55 eV on average (19% of those formation energies) and up to 1.3. After two, a third round did so in 8 of 50 others, by 0.47 eV on average (23% of those formation energies) and up to 1.0. A state with fewer than two unpaired electrons had our DFT code's light search for lower electronic states, and its standard one lowered none of 180 such states. In 139 defects, VASP's r²SCAN levels on the same structures differed by 0.02 eV on average (0.8% of the first layer's HSE06 gap).", "notes": ["In HSE06 these atoms have left their sites in the clean stack, by up to 2.3 Å: in charge +2, +1, 0, −1 and −2, O238. The energies and levels of such a charge include that rearrangement.", "In charge +1 the atoms ended in different forms in HSE06 and r²SCAN, so part of their difference is one of structure.", "In HSE06's charge −2 the defect's rebonding has left Si147 short of a bond, about 5 Å away and 1.3 Å into the Si from interface 1, Si(001) under SiO₂. A carrier on such an atom counts as staying at the defect, but the place given and the model of the images don't follow it there. ", "In HSE06's charge +2, +1, 0 and −2 the added atom has pushed one of the stack's own over 2 Å away. The place given is the added atom's, and the trap may lie several Å from it.", "In a cell of twice the area, charge +1 didn't stay at the defect or gave no result, so it may be bound only by the small cell.", "In charge +2 it lies 0.2 Å into the Si from interface 1, Si(001) under SiO₂.", "At a level outside the gap of Si, one of the two charges would in time give its carrier to those bands. It stays at the defect here, since this thin cell's gap is wider or its own atoms hold it."], "conventions": "Edges, levels and orbitals count from each functional's own valence edge of Si, where that layer comes nearest to the defect. A formation energy has the Fermi level there, and exchanges atoms with bcc Fe. A solid element has its r²SCAN structure, a dense k-mesh, and no spin unless it's Cr, Mn, Fe, Co or Ni. A hybrid's energy for a metal is a doubtful zero, as the program often warned there of an unstable state, and its search lowered Co and Ni by 0.1 to 0.3 eV an atom. Atoms keep their numbers in the clean stack. The near atoms' places count from the defect's centre, with z across the layers. Each is at its periodic image nearest that, so a bond may cross the cell's edge. An IAO charge is an atom's charge in our DFT code's intrinsic atomic orbitals. A distortion includes any shift of whole layers against each other, which so small a cell can exaggerate.", "band_edges_eV": {"HSE06": {"Si": {"valence": 0.0, "conduction": 1.13}, "amorphous SiO₂": {"valence": -3.76, "conduction": 3.71}}, "HISS": {"Si": {"valence": 0.0, "conduction": 1.41}, "amorphous SiO₂": {"valence": -4.24, "conduction": 4.3}}, "TASK": {"Si": {"valence": 0.0, "conduction": 1.0}, "amorphous SiO₂": {"valence": -3.48, "conduction": 5.02}}, "r²SCAN": {"Si": {"valence": 0.0}, "amorphous SiO₂": {"valence": -3.16, "conduction": 3.2}}, "G₀W₀ from HSE06, in the bulk crystal, on HSE06's scale, with no like correction to the defect's levels": {"known_error": "G₀W₀'s edges aren't shown to be better than the hybrids'. It has no vertex terms or vibrations, its gap of Si is 1.41 eV, or 26% over the 1.12 measured at room temperature, and a start from r²SCAN made seven crystals' gaps 6 to 15% narrower.", "Si": {"valence": -0.55, "conduction": 0.86}}}, "lowest held charges as the Fermi level rises through the gap of Si": {"HSE06": ["+2", "+1", "0"], "HISS": ["+2", "+1"]}, "charge_transition_levels": [{"charges": "+2/+1", "eV": {"HSE06": 0.15, "HISS": 0.3, "TASK": 0.0}, "against Si": {"in the gap": ["HSE06", "HISS", "TASK"]}, "in_HSE06": {"both_charges_can_be_the_lowest": true, "note": "The two charges differ in their bonds, so the distortion and any relaxation energy include that rebonding, which may have a barrier.", "from the edges of Si, eV": {"over_valence": 0.15}, "from the edges of amorphous SiO₂, eV": {"over_valence": 3.91, "under_conduction": 3.56}, "at the fixed atoms of charge +2": {"vertical_level_eV": 0.73, "relaxation_energy_eV": 0.59}, "at the fixed atoms of charge +1": {"vertical_level_eV": -0.28, "relaxation_energy_eV": 0.43}}}, {"charges": "+1/0", "against Si": {"in the gap": ["HSE06", "TASK", "r²SCAN"], "over the conduction edge": ["HISS"]}, "in_HSE06": {"both_charges_can_be_the_lowest": true, "note": "The two charges differ in their bonds, so the distortion and any relaxation energy include that rebonding, which may have a barrier.", "from the edges of amorphous SiO₂, eV": {"over_valence": 4.85, "under_conduction": 2.63}, "at the fixed atoms of charge 0": {"vertical_level_eV": 0.43, "relaxation_energy_eV": 0.65}}}, {"charges": "0/−1", "against Si": {"over the conduction edge": ["HSE06", "HISS", "TASK", "r²SCAN"]}, "in_HSE06": {"both_charges_can_be_the_lowest": true, "mass_weighted_distortion_angstrom_root_u": 16.0, "note": "The two charges differ in their bonds, so the distortion and any relaxation energy include that rebonding, which may have a barrier.", "from the edges of Si, eV": {"under_conduction": -0.63}, "from the edges of amorphous SiO₂, eV": {"over_valence": 5.52, "under_conduction": 1.95}, "at the fixed atoms of charge −1": {"vertical_level_eV": 0.99, "relaxation_energy_eV": 0.77}}}, {"charges": "−1/−2", "eV": {"r²SCAN": 1.34}, "against Si": {"over the conduction edge": ["HSE06", "HISS", "TASK", "r²SCAN"]}, "in_HSE06": {"both_charges_can_be_the_lowest": true, "mass_weighted_distortion_angstrom_root_u": 16.8, "note": "The two charges differ in their bonds, so the distortion and any relaxation energy include that rebonding, which may have a barrier.", "from the edges of Si, eV": {"under_conduction": -0.87}, "from the edges of amorphous SiO₂, eV": {"over_valence": 5.76, "under_conduction": 1.72}, "at the fixed atoms of charge −2": {"vertical_level_eV": 1.4, "relaxation_energy_eV": 0.59}, "eV in a cell of twice the area": 1.91}}], "U = E(q+1) + E(q−1) − 2E(q), in eV, by q": {"+1": {"TASK": 0.03}}, "charge_states": [{"charge": "+2", "in_HSE06": {"net_spin_moment_mu_B": 4, "atoms": [{"atom": "Fe258", "bonds_angstrom": {"O183": 2.081, "O215": 2.113, "O238": 2.119, "O256": 2.137}, "bond_angles_degrees": [71.4, 80.4, 99.8, 118.4, 119.2, 140.6], "iao_charge": 1.43}, {"atom": "Si5", "bonds_angstrom": {"O226": 1.638, "O238": 1.706, "Si111": 2.397, "Si128": 2.399}, "bond_angles_degrees": [93.7, 104.7, 105.2, 111.8, 119.6, 122.6], "iao_charge": 0.99, "iao_charge_in_the_clean_stack": 1.03}, {"atom": "Si120", "bonds_angstrom": {"O238": 1.685, "O256": 1.741, "Si109": 2.328, "Si107": 2.369}, "bond_angles_degrees": [92.9, 96.7, 113.4, 114.6, 117.6, 117.8], "iao_charge": 0.92, "iao_charge_in_the_clean_stack": 0.48}, {"atom": "Si128", "bonds_angstrom": {"Si131": 2.334, "Si114": 2.36, "Si119": 2.368, "Si5": 2.399}, "bond_angles_degrees": [98.0, 100.7, 104.4, 109.5, 110.7, 132.7], "iao_charge": -0.18, "iao_charge_in_the_clean_stack": 0.49}, {"atom": "O238", "bonds_angstrom": {"Si120": 1.685, "Si5": 1.706, "Fe258": 2.119}, "bond_angles_degrees": [98.6, 124.4, 135.8], "iao_charge": -0.92, "iao_charge_in_the_clean_stack": -0.89}], "new_bonds_angstrom": {"Si5–Si128": 2.4, "Si120–O238": 1.68, "O183–Fe258": 2.08, "O215–Fe258": 2.11, "O256–Fe258": 2.14}, "broken_bonds_angstrom": {"Si5–Si120": 3.14, "Si128–O238": 3.28}, "largest_move_of_a_host_atom_angstrom": {"within 5 Å": 2.18}, "hirshfeld_spins": {"Fe258": 3.72}, "hyperfine_couplings_MHz": [{"atom": "Fe258", "isotope": "Fe-57", "isotropic": -25.5, "principal_values": [-33.2, -29.1, -14.2]}, {"atom": "O238", "isotope": "O-17", "isotropic": -9.8, "principal_values": [-13.1, -9.1, -7.2]}, {"atom": "O256", "isotope": "O-17", "isotropic": -9.4, "principal_values": [-12.2, -9.2, -6.7]}, {"atom": "O215", "isotope": "O-17", "isotropic": -7.6, "principal_values": [-10.3, -6.8, -5.6]}], "localised_orbitals": [{"eV": 0.45, "spin": "down", "filling": 0.0, "share_on_the_near_atoms": 0.89, "largest_shares": {"Fe258": 0.73}}, {"eV": 0.69, "spin": "down", "filling": 0.0, "largest_shares": {"Fe258": 0.81}}, {"spin": "down", "filling": 0.0, "share_on_the_near_atoms": 0.77, "largest_shares": {"Fe258": 0.58}}], "included_correction_for_periodic_images_eV": 0.41, "near_atoms_angstrom": {"O238": [0.12, 1.66, 0.02], "Fe258": [-1.27, 1.28], "Si119": [0.88, -1.42, -1.16], "O183": [-1.07, -1.37, 1.6], "Si120": [-0.87, 1.88, -1.33], "Si5": [1.79, 1.8, 0.35], "Si166": [-0.78, -2.45, 0.17], "Si109": [0.11, -2.65], "Si128": [2.64, -0.42, 0.07], "O256": [-2.29, 1.33, -0.48], "O226": [1.55, 2.39, 1.85], "O215": [-1.11, 2.51, 2.31], "Si161": [-1.2, -1.9, 3.21], "Si118": [-2.75, -2.7, -1.11], "Si115": [-3.89, 0.99], "Si98": [-1.69, -0.36, -3.95], "Si131": [3.52, -1.98, 1.57], "Si111": [3.24, 3.2, -0.95], "Si114": [4.55, -0.15, -1.29], "Si107": [4.06, -2.24]}}, "change of HSE06's formation energy in a cell of twice the area, eV": -0.15, "higher_forms_without_the_electronic_search": {"HSE06": [{"eV_higher": 3.0, "net_spin_moment_mu_B": 0, "new_bonds_angstrom": {"Si119–Fe258": 2.54, "Si128–Fe258": 2.24, "O183–Fe258": 2.06, "O191–Fe258": 2.0}}]}}, {"charge": "+1", "in_HSE06": {"net_spin_moment_mu_B": 3, "atoms": [{"atom": "Fe258", "bonds_angstrom": {"O183": 2.021, "O256": 2.136, "O238": 2.293}, "bond_angles_degrees": [69.0, 132.5, 144.1], "iao_charge": 0.83}, {"atom": "Si5", "bonds_angstrom": {"O226": 1.63, "O238": 1.677, "Si128": 2.406, "Si111": 2.411}, "bond_angles_degrees": [96.0, 103.6, 108.1, 112.3, 117.9, 119.8], "iao_charge": 1.03, "iao_charge_in_the_clean_stack": 1.03}, {"atom": "Si120", "bonds_angstrom": {"O238": 1.657, "O256": 1.716, "Si109": 2.333, "Si107": 2.352}, "bond_angles_degrees": [96.3, 98.0, 112.3, 113.0, 116.4, 118.0], "iao_charge": 0.95, "iao_charge_in_the_clean_stack": 0.48}, {"atom": "Si128", "bonds_angstrom": {"Si131": 2.333, "Si119": 2.366, "Si114": 2.368, "Si5": 2.406}, "bond_angles_degrees": [96.8, 101.4, 105.4, 109.0, 111.2, 132.3], "iao_charge": -0.18, "iao_charge_in_the_clean_stack": 0.49}, {"atom": "O238", "bonds_angstrom": {"Si120": 1.657, "Si5": 1.677, "Fe258": 2.293}, "bond_angles_degrees": [91.1, 121.9, 138.6], "iao_charge": -0.91, "iao_charge_in_the_clean_stack": -0.89}], "new_bonds_angstrom": {"Si5–Si128": 2.41, "Si120–O238": 1.66, "O183–Fe258": 2.02, "O238–Fe258": 2.29, "O256–Fe258": 2.14}, "broken_bonds_angstrom": {"Si5–Si120": 3.12, "Si128–O238": 3.33}, "largest_move_of_a_host_atom_angstrom": {"within 5 Å": 2.26, "beyond": 0.49}, "hirshfeld_spins": {"Fe258": 3.05}, "hyperfine_couplings_MHz": [{"atom": "Fe258", "isotope": "Fe-57", "isotropic": -59.2, "principal_values": [-62.0, -60.8, -54.8]}, {"atom": "O238", "isotope": "O-17", "isotropic": -6.6, "principal_values": [-8.9, -5.8, -5.1]}, {"atom": "O256", "isotope": "O-17", "isotropic": -4.8, "principal_values": [-6.8, -4.6, -3.0]}, {"atom": "Si119", "isotope": "Si-29", "isotropic": 2.0, "principal_values": [0.7, 2.6, 2.8]}], "localised_orbitals": [{"eV": -0.93, "spin": "down", "filling": 1.0, "share_on_the_near_atoms": 0.38}, {"eV": -0.91, "spin": "down", "filling": 1.0, "share_on_the_near_atoms": 0.43, "largest_shares": {"Fe258": 0.38}}, {"eV": -0.09, "spin": "down", "filling": 1.0, "share_on_the_near_atoms": 0.86, "largest_shares": {"Fe258": 0.69}}], "included_correction_for_periodic_images_eV": 0.1, "near_atoms_angstrom": {"Fe258": [-1.34, 0.26], "O238": [0.09, 1.79, 0.0], "Si119": [0.85, -1.44, -1.15], "Si120": [-0.88, 1.93, -1.34], "Si5": [1.73, 1.81, 0.37], "O183": [-1.06, -1.61, 1.65], "Si128": [2.6, -0.41, 0.06], "Si109": [0.09, -2.62], "Si166": [-0.78, -2.51, 0.17], "O256": [-2.32, 1.41, -0.57], "O226": [1.55, 2.36, 1.9], "O215": [-1.09, 2.72, 2.41], "Si118": [-2.75, -2.7, -1.12], "Si161": [-1.18, -2.01, 3.27], "Si115": [-3.89, 1.01, -1.23], "Si131": [3.5, -1.96, 1.55], "Si98": [-1.69, -0.36, -3.95], "Si111": [3.23, 3.19, -0.92], "Si114": [4.53, -0.15, -1.28], "Si107": [-1.05, 4.07, -2.28]}}, "higher_forms_without_the_electronic_search": {"HSE06": [{"net_spin_moment_mu_B": 3, "new_bonds_angstrom": {"Si5–Si128": 2.47, "Si5–Fe258": 2.24, "Si109–Fe258": 2.76, "Si111–O238": 1.66, "Si119–Fe258": 2.47, "Si120–Fe258": 2.34, "Si128–Fe258": 2.83, "O183–Fe258": 2.18}, "broken_bonds_angstrom": {"Si5–Si111": 3.11, "Si5–Si120": 2.74, "Si128–O238": 3.36}}], "r²SCAN": [{"eV_higher": 0.04, "net_spin_moment_mu_B": 3, "new_bonds_angstrom": {"Si5–Si128": 2.42, "Si119–Fe258": 2.58, "Si120–O238": 1.63, "Si128–Fe258": 2.3, "O183–Fe258": 2.08, "O191–Fe258": 2.09}, "broken_bonds_angstrom": {"Si5–Si120": 3.11, "Si128–O238": 3.39}}, {"eV_higher": 0.12, "net_spin_moment_mu_B": 3, "new_bonds_angstrom": {"Si5–Si128": 2.4, "Si120–O238": 1.68, "O238–Fe258": 2.11, "O256–Fe258": 2.26}, "broken_bonds_angstrom": {"Si5–Si120": 3.14, "Si128–O238": 3.32}}, {"eV_higher": 0.35, "net_spin_moment_mu_B": 3, "new_bonds_angstrom": {"Si5–Fe258": 2.38, "Si109–Fe258": 2.75, "Si119–Fe258": 2.54, "Si120–Fe258": 2.3, "O183–Fe258": 2.29, "O238–Fe258": 2.21}}, {"eV_higher": 0.73, "net_spin_moment_mu_B": 1, "new_bonds_angstrom": {"Si5–Fe258": 2.15, "Si109–Fe258": 2.18, "Si119–Fe258": 2.39, "Si120–Fe258": 2.11, "O238–Fe258": 2.05}, "broken_bonds_angstrom": {"Si5–Si120": 3.08, "Si109–Si120": 2.71}}, {"eV_higher": 0.81, "net_spin_moment_mu_B": 1, "new_bonds_angstrom": {"Si5–Si128": 2.44, "Si119–Fe258": 2.28, "Si120–O238": 1.68, "Si128–Fe258": 2.56, "O183–Fe258": 2.06, "O238–Fe258": 2.09}, "broken_bonds_angstrom": {"Si5–Si120": 3.18, "Si128–O238": 3.33}}, {"net_spin_moment_mu_B": 5, "new_bonds_angstrom": {"Si119–Fe258": 2.51, "Si120–Fe258": 2.45, "O183–Fe258": 2.16, "O238–Fe258": 2.11}}, {"eV_higher": 1.24, "net_spin_moment_mu_B": 1, "new_bonds_angstrom": {"Si119–Fe258": 2.39, "Si166–Fe258": 2.36, "O183–Fe258": 2.03, "O191–Fe258": 2.36, "O238–Fe258": 2.04}}, {"eV_higher": 2.03, "net_spin_moment_mu_B": 1, "new_bonds_angstrom": {"Si5–Fe258": 2.35, "Si115–Si120": 2.42, "Si119–Fe258": 2.4, "O256–Fe258": 1.79}, "broken_bonds_angstrom": {"Si5–Si120": 3.68, "Si109–Si120": 3.09, "Si115–O256": 3.32}}]}}, {"charge": "0", "in_HSE06": {"net_spin_moment_mu_B": 2, "atoms": [{"atom": "Fe258", "bonds_angstrom": {"Si5": 2.137, "Si119": 2.223, "Si120": 2.28, "Si109": 2.541, "Si128": 2.574, "Si166": 2.688}, "iao_charge": 0.4}, {"atom": "Si5", "bonds_angstrom": {"O226": 1.62, "O238": 1.625, "Fe258": 2.137, "Si128": 2.52}, "bond_angles_degrees": [66.5, 104.6, 106.9, 118.4, 120.7, 133.5], "iao_charge": 0.96, "iao_charge_in_the_clean_stack": 1.03}, {"atom": "Si111", "bonds_angstrom": {"O238": 1.648, "Si102": 2.35, "Si101": 2.374, "Si127": 2.404}, "bond_angles_degrees": [99.8, 103.1, 107.4, 107.7, 112.3, 125.4], "iao_charge": 0.53, "iao_charge_in_the_clean_stack": -0.12}, {"atom": "Si128", "bonds_angstrom": {"Si131": 2.315, "Si114": 2.367, "Si119": 2.379, "Si5": 2.52, "Fe258": 2.574}, "iao_charge": -0.27, "iao_charge_in_the_clean_stack": 0.49}, {"atom": "O238", "bonds_angstrom": {"Si5": 1.625, "Si111": 1.648}, "bond_angles_degrees": [144.7], "iao_charge_in_the_clean_stack": -0.89}], "new_bonds_angstrom": {"Si5–Si128": 2.52, "Si5–Fe258": 2.14, "Si109–Fe258": 2.54, "Si111–O238": 1.65, "Si119–Fe258": 2.22, "Si120–Fe258": 2.28, "Si128–Fe258": 2.57, "Si166–Fe258": 2.69}, "broken_bonds_angstrom": {"Si5–Si111": 3.12, "Si128–O238": 3.37}, "largest_move_of_a_host_atom_angstrom": {"within 5 Å": 2.32, "beyond": 0.67}, "hyperfine_couplings_MHz": [{"atom": "Si5", "isotope": "Si-29", "isotropic": 61.5, "principal_values": [56.9, 62.2, 65.5]}, {"atom": "Fe258", "isotope": "Fe-57", "isotropic": -23.1, "principal_values": [-30.6, -22.7, -15.9]}, {"atom": "Si128", "isotope": "Si-29", "isotropic": 9.0, "principal_values": [7.1, 8.6, 11.3]}, {"atom": "Si109", "isotope": "Si-29", "isotropic": 3.4, "principal_values": [1.3, 4.0, 4.9]}], "localised_orbitals": [{"eV": -0.26, "spin": "down", "filling": 1.0, "share_on_the_near_atoms": 0.74, "largest_shares": {"Fe258": 0.43, "Si128": 0.07}}, {"eV": 0.01, "spin": "down", "filling": 1.0, "share_on_the_near_atoms": 0.72, "largest_shares": {"Fe258": 0.43, "Si109": 0.09}}], "included_correction_for_periodic_images_eV": 0.0, "near_atoms_angstrom": {"Fe258": [0.0, 0.0, 0.0], "Si5": [1.23, 1.65, 0.57], "Si119": [0.93, -1.56, -1.28], "Si120": [-0.96, 1.82], "O183": [-0.93, -1.7, 1.63], "Si109": [0.06, 0.29, -2.52], "Si128": [-0.46, 0.1], "Si166": [-0.77, -2.57, 0.18], "O256": [-2.56, 1.53, -0.54], "O226": [1.1, 2.22, 2.08], "O238": [1.96, 2.85, -0.26], "Si161": [-1.17, -1.98, 3.23], "Si118": [-2.76, -2.73, -1.1], "O215": [2.98, 2.7], "Si98": [-1.69, -3.88], "Si131": [3.44, -2.05, 1.52], "Si115": [-3.99, 1.02, -1.23], "Si114": [4.44, -0.12, -1.26], "Si111": [3.33, 3.29, -1.05], "Si102": [3.81, 1.62, -2.63], "Si127": [5.28, 3.11, 0.35], "Si101": [2.67, 5.24, -2.23]}}, "change of HSE06's formation energy in a cell of twice the area, eV": -0.05, "higher_forms_without_the_electronic_search": {"r²SCAN": [{"eV_higher": 0.2, "net_spin_moment_mu_B": 2, "new_bonds_angstrom": {"Si120–Fe258": 2.33, "O215–Fe258": 1.94, "O256–Fe258": 1.73}, "broken_bonds_angstrom": {"Si120–O256": 3.1}}, {"eV_higher": 0.4, "net_spin_moment_mu_B": 2, "new_bonds_angstrom": {"Si5–Fe258": 2.27, "Si111–O238": 1.64, "Si119–Fe258": 2.41, "Si128–Fe258": 2.21, "O183–Fe258": 2.06}, "broken_bonds_angstrom": {"Si5–Si111": 3.27, "Si128–O238": 3.38}}, {"eV_higher": 0.48, "net_spin_moment_mu_B": 2, "new_bonds_angstrom": {"Si5–Fe258": 2.28, "Si109–Fe258": 2.45, "Si119–Fe258": 2.21, "Si120–Fe258": 2.28, "Si128–Fe258": 2.4}, "broken_bonds_angstrom": {"Si5–Si120": 3.13, "Si119–Si128": 2.77}}, {"eV_higher": 0.55, "net_spin_moment_mu_B": 2, "new_bonds_angstrom": {"Si5–Si128": 2.4, "Si119–Fe258": 2.32, "Si120–O238": 1.67, "Si128–Fe258": 2.56}, "broken_bonds_angstrom": {"Si5–Si120": 3.16, "Si128–O238": 3.27}}, {"eV_higher": 0.62, "net_spin_moment_mu_B": 2, "new_bonds_angstrom": {"Si5–Fe258": 2.28, "Si109–Fe258": 2.55, "Si119–Fe258": 2.35, "Si120–Fe258": 2.23, "O238–Fe258": 2.24}, "broken_bonds_angstrom": {"Si5–Si120": 2.76}}, {"eV_higher": 0.73, "net_spin_moment_mu_B": 0, "new_bonds_angstrom": {"Si5–Si128": 2.45, "Si5–Fe258": 2.11, "Si109–Fe258": 2.4, "Si111–O238": 1.65, "Si120–Fe258": 2.18, "Si128–Fe258": 2.47, "Si166–Fe258": 2.58}, "broken_bonds_angstrom": {"Si5–Si111": 3.11, "Si5–Si120": 2.78, "Si128–O238": 3.4}}, {"eV_higher": 0.74, "net_spin_moment_mu_B": 4, "new_bonds_angstrom": {"Si119–Fe258": 2.47, "Si120–Fe258": 2.42, "O238–Fe258": 2.26}}, {"eV_higher": 0.99, "net_spin_moment_mu_B": 0, "new_bonds_angstrom": {"Si5–Fe258": 2.11, "Si109–Fe258": 2.26, "Si119–Fe258": 2.27, "Si128–Fe258": 2.37, "O238–Fe258": 2.04}}, {"eV_higher": 1.28, "net_spin_moment_mu_B": 0, "new_bonds_angstrom": {"Si5–Fe258": 2.24, "Si109–Fe258": 2.37, "Si119–Fe258": 2.18, "Si120–Fe258": 2.2, "Si128–Fe258": 2.39}, "broken_bonds_angstrom": {"Si5–Si120": 3.04}}, {"eV_higher": 1.68, "net_spin_moment_mu_B": 0, "new_bonds_angstrom": {"Si119–Fe258": 2.42, "Si128–Fe258": 2.18, "Si131–Fe258": 2.22, "Si166–Fe258": 2.28, "O183–Fe258": 2.05, "O191–Fe258": 2.0}}, {"eV_higher": 2.0, "net_spin_moment_mu_B": 0, "new_bonds_angstrom": {"Si5–Fe258": 2.24, "Si115–Si120": 2.42, "Si119–Fe258": 2.39, "O256–Fe258": 1.83}, "broken_bonds_angstrom": {"Si5–Si120": 3.56, "Si109–Si120": 3.0, "Si115–O256": 3.28}}, {"eV_higher": 2.49, "net_spin_moment_mu_B": 0, "new_bonds_angstrom": {"Si119–Fe258": 2.24, "Si166–Fe258": 2.24, "O183–Fe258": 1.96, "O238–Fe258": 1.96}}]}}, {"charge": "−1", "formation_energy_eV": {"HSE06": 3.89, "HISS": 4.27, "r²SCAN": 3.31}, "in_HSE06": {"net_spin_moment_mu_B": 1, "atoms": [{"atom": "Fe258", "bonds_angstrom": {"Si5": 2.199, "Si119": 2.199, "Si120": 2.201, "Si109": 2.221, "Si128": 2.271}, "iao_charge": 0.18}, {"atom": "Si5", "bonds_angstrom": {"O226": 1.62, "O238": 1.69, "Fe258": 2.199, "Si111": 2.36}, "bond_angles_degrees": [98.7, 102.7, 107.7, 109.6, 109.8, 124.9], "iao_charge": 0.88, "iao_charge_in_the_clean_stack": 1.03}, {"atom": "Si120", "bonds_angstrom": {"O256": 1.684, "Fe258": 2.201, "Si107": 2.392, "Si109": 2.498}, "bond_angles_degrees": [56.0, 104.6, 106.7, 112.9, 122.8, 132.6], "iao_charge": 0.42, "iao_charge_in_the_clean_stack": 0.48}, {"atom": "Si119", "bonds_angstrom": {"Fe258": 2.199, "Si110": 2.308, "Si166": 2.351, "Si109": 2.412}, "bond_angles_degrees": [57.4, 102.4, 106.9, 107.7, 119.6, 149.8], "iao_charge": -0.16, "iao_charge_in_the_clean_stack": -0.09}, {"atom": "Si128", "bonds_angstrom": {"O238": 1.725, "Fe258": 2.271, "Si131": 2.309, "Si114": 2.369}, "bond_angles_degrees": [98.1, 98.7, 99.1, 104.5, 112.1, 138.2], "iao_charge": 0.3, "iao_charge_in_the_clean_stack": 0.49}], "new_bonds_angstrom": {"Si5–Fe258": 2.2, "Si109–Fe258": 2.22, "Si119–Fe258": 2.2, "Si120–Fe258": 2.2, "Si128–Fe258": 2.27}, "broken_bonds_angstrom": {"Si5–Si120": 3.24, "Si119–Si128": 2.84}, "largest_move_of_a_host_atom_angstrom": {"beyond": 0.17}, "hirshfeld_spins": {"Fe258": 1.36}, "hyperfine_couplings_MHz": [{"atom": "Si120", "isotope": "Si-29", "isotropic": 123.7, "principal_values": [113.2, 119.8, 138.1]}, {"atom": "Si128", "isotope": "Si-29", "isotropic": 101.4, "principal_values": [96.1, 98.1, 109.8]}, {"atom": "Si119", "isotope": "Si-29", "isotropic": 70.9, "principal_values": [61.2, 62.2, 89.3]}, {"atom": "Si5", "isotope": "Si-29", "isotropic": 81.8, "principal_values": [77.5, 78.9, 89.1]}], "localised_orbitals": [{"eV": -0.05, "spin": "down", "filling": 1.0, "share_on_the_near_atoms": 0.53, "largest_shares": {"Si5": 0.04, "Si114": 0.04}}, {"eV": 0.1, "spin": "down", "filling": 1.0, "largest_shares": {"Fe258": 0.51}}, {"eV": 0.29, "spin": "up", "filling": 1.0, "largest_shares": {"Si109": 0.16, "Fe258": 0.15, "Si119": 0.12}}, {"eV": 0.62, "spin": "down", "filling": 1.0, "share_on_the_near_atoms": 0.74, "largest_shares": {"Si119": 0.14, "Si109": 0.12, "Si120": 0.06}}], "included_correction_for_periodic_images_eV": 0.07, "near_atoms_angstrom": {"Fe258": [0.84, 0.55, -0.6], "Si119": [0.74, -1.58, -1.16], "Si120": [-0.86, 1.88, -1.03], "Si109": [0.04, 0.2, -2.64], "O183": [-1.06, -1.86, 1.7], "Si166": [-0.84, -2.62], "Si128": [2.77, 0.31], "Si5": [1.98, 2.06, 0.52], "O256": [-2.43, 1.54, -0.54], "O238": [3.18, 1.14, 1.27], "O226": [1.36, 3.05, 1.64], "O215": [-1.23, 2.66, 2.39], "Si161": [-1.24, -1.96, 3.31], "Si118": [-2.77, -2.74, -1.11], "Si115": [-3.89, -1.18], "Si98": [-3.92], "Si131": [3.48, -2.05, 1.55], "Si110": [-3.32, -2.49], "Si107": [-1.03, 3.95, -2.22], "Si114": [4.57, -0.16, -1.24], "Si111": [3.34, 3.28, -0.97]}}, "change of HSE06's formation energy in a cell of twice the area, eV": -0.05, "higher_forms_without_the_electronic_search": {"HSE06": [{"eV_higher": 0.04, "net_spin_moment_mu_B": 1, "new_bonds_angstrom": {"Si5–Si128": 2.4, "Si5–Fe258": 2.15, "Si109–Fe258": 2.24, "Si119–Fe258": 2.17, "Si128–Fe258": 2.32, "Si131–O238": 1.61}, "broken_bonds_angstrom": {"Si5–Si120": 2.96, "Si5–O238": 3.45, "Si128–Si131": 2.98}}], "r²SCAN": [{"eV_higher": 0.05, "net_spin_moment_mu_B": 1, "new_bonds_angstrom": {"Si5–Si128": 2.44, "Si5–Fe258": 2.11, "Si119–Fe258": 2.21, "Si128–Fe258": 2.33, "Si131–O238": 1.61}, "broken_bonds_angstrom": {"Si5–Si120": 2.94, "Si5–O238": 3.45, "Si128–Si131": 2.99}}, {"eV_higher": 0.17, "net_spin_moment_mu_B": 1, "new_bonds_angstrom": {"Si5–Fe258": 2.25, "Si109–Fe258": 2.33, "Si119–Fe258": 2.16, "Si120–Fe258": 2.23, "Si128–Fe258": 2.29}, "broken_bonds_angstrom": {"Si5–Si120": 3.12, "Si119–Si128": 2.75}}, {"eV_higher": 0.21, "net_spin_moment_mu_B": 1, "new_bonds_angstrom": {"Si5–Si128": 2.56, "Si109–Fe258": 2.16, "Si111–O238": 1.65, "Si119–Fe258": 2.21, "Si120–Fe258": 2.2, "Si128–Fe258": 2.41, "Si166–Fe258": 2.17}, "broken_bonds_angstrom": {"Si5–Si111": 3.15, "Si109–Si119": 2.97, "Si128–O238": 3.42, "Si147–Si166": 3.59}}, {"eV_higher": 0.7, "net_spin_moment_mu_B": 1, "new_bonds_angstrom": {"Si109–Fe258": 2.48, "Si119–Fe258": 2.17, "Si120–Fe258": 2.4, "Si166–Fe258": 2.36, "O238–Fe258": 2.27}, "broken_bonds_angstrom": {"Si119–Si166": 2.77}}, {"eV_higher": 1.34, "net_spin_moment_mu_B": 1, "new_bonds_angstrom": {"Si5–Fe258": 2.26, "Si109–Fe258": 2.15, "Si115–Si120": 2.42, "Si119–Fe258": 2.36, "O256–Fe258": 1.86}, "broken_bonds_angstrom": {"Si5–Si120": 3.62, "Si109–Si120": 2.84, "Si115–O256": 3.28}}]}}, {"charge": "−2", "formation_energy_eV": {"HSE06": 5.88, "HISS": 6.8, "r²SCAN": 4.64}, "in_HSE06": {"net_spin_moment_mu_B": 0, "atoms": [{"atom": "Fe258", "bonds_angstrom": {"Si5": 2.077, "Si119": 2.093, "Si166": 2.122, "Si120": 2.145, "Si109": 2.236, "Si128": 2.39}}, {"atom": "Si5", "bonds_angstrom": {"O226": 1.629, "O238": 1.641, "Fe258": 2.077, "Si128": 2.533}, "bond_angles_degrees": [61.5, 101.4, 106.7, 123.0, 126.7, 129.8], "iao_charge": 0.97, "iao_charge_in_the_clean_stack": 1.03}, {"atom": "Si111", "bonds_angstrom": {"O238": 1.64, "Si102": 2.354, "Si101": 2.369, "Si127": 2.388}, "bond_angles_degrees": [100.1, 106.4, 106.6, 107.9, 112.4, 123.3], "iao_charge": 0.55, "iao_charge_in_the_clean_stack": -0.12}, {"atom": "Si119", "bonds_angstrom": {"Fe258": 2.093, "Si110": 2.265, "Si128": 2.361, "Si109": 2.449}, "bond_angles_degrees": [58.3, 64.6, 99.1, 116.3, 125.4, 170.1], "iao_charge_in_the_clean_stack": -0.09}, {"atom": "Si166", "bonds_angstrom": {"O183": 1.652, "Fe258": 2.122, "Si118": 2.417}, "bond_angles_degrees": [103.7, 123.5, 132.2], "iao_charge": 0.54, "iao_charge_in_the_clean_stack": 0.59}, {"atom": "Si128", "bonds_angstrom": {"Si131": 2.305, "Si114": 2.358, "Si119": 2.361, "Fe258": 2.39, "Si5": 2.533}, "iao_charge": -0.25, "iao_charge_in_the_clean_stack": 0.49}, {"atom": "O238", "bonds_angstrom": {"Si111": 1.64, "Si5": 1.641}, "bond_angles_degrees": [144.1], "iao_charge_in_the_clean_stack": -0.89}, {"atom": "Si147", "bonds_angstrom": {"Si157": 2.322, "Si112": 2.355, "Si117": 2.425}, "bond_angles_degrees": [99.3, 101.3, 106.1], "iao_charge": -0.37, "iao_charge_in_the_clean_stack": -0.15}], "new_bonds_angstrom": {"Si5–Fe258": 2.08, "Si109–Fe258": 2.24, "Si111–O238": 1.64, "Si119–Fe258": 2.09, "Si120–Fe258": 2.15, "Si128–Fe258": 2.39}, "broken_bonds_angstrom": {"Si5–Si111": 3.12, "Si119–Si166": 2.74, "Si128–O238": 3.39, "Si147–Si166": 3.54}, "largest_move_of_a_host_atom_angstrom": {"within 5 Å": 2.28, "beyond": 0.7}, "localised_orbitals": [{"eV": 0.18, "spin": "both", "filling": 1.0, "share_on_the_near_atoms": 0.62, "largest_shares": {"Fe258": 0.3, "Si147": 0.09, "Si128": 0.06, "Si166": 0.05}}, {"eV": 0.67, "spin": "both", "filling": 1.0, "share_on_the_near_atoms": 0.79, "largest_shares": {"Fe258": 0.37, "Si5": 0.06}}, {"eV": 0.99, "spin": "both", "filling": 1.0, "share_on_the_near_atoms": 0.7, "largest_shares": {"Fe258": 0.27, "Si109": 0.15, "Si120": 0.07, "Si119": 0.06}}], "included_correction_for_periodic_images_eV": 0.26, "near_atoms_angstrom": {"Fe258": [0.25, 0.04, -0.38], "Si166": [-1.09, -1.43], "Si5": [1.22, 1.62, 0.57], "Si120": [-1.0, 1.68, -0.97], "Si119": [1.05, -1.64], "Si128": [2.54, -0.49, 0.07], "Si109": [0.16, 0.27, -2.6], "O183": [-1.52, -1.89], "O226": [2.15, 2.08], "O256": [-2.62, 1.67, -0.57], "O238": [2.87, -0.07], "Si118": [-2.65, -2.62, -1.07], "Si161": [-1.29, -2.03, 3.45], "Si98": [-1.64, -0.33, -3.89], "Si131": [3.48, -2.05, 1.48], "Si115": [-4.0, -1.26], "O215": [-1.42, 3.08, 2.8], "Si110": [1.55, -3.49, -2.56], "Si114": [4.45, -0.14, -1.26], "Si111": [3.34, 3.26, -1.03], "Si147": [0.02, -4.78, 0.18], "Si102": [3.8, 1.59, -2.63], "Si112": [-5.09, -0.95], "Si117": [-1.53, 5.8, -0.79], "Si127": [5.32, 3.13, 0.3], "Si157": [0.55, -5.82], "Si101": [2.71, 5.19, -2.24]}}, "change of HSE06's formation energy in a cell of twice the area, eV": -0.14, "higher_forms_without_the_electronic_search": {"r²SCAN": [{"eV_higher": 0.22, "net_spin_moment_mu_B": 0, "new_bonds_angstrom": {"Si5–Si128": 2.38, "Si5–Fe258": 2.17, "Si109–Fe258": 2.2, "Si120–Fe258": 2.14, "Si128–Fe258": 2.31, "Si131–O238": 1.61, "Si166–Fe258": 2.16}, "broken_bonds_angstrom": {"Si5–Si120": 2.8, "Si5–O238": 3.43, "Si119–Si166": 2.72, "Si128–Si131": 3.0, "Si147–Si166": 3.55}}, {"eV_higher": 1.02, "net_spin_moment_mu_B": 0, "new_bonds_angstrom": {"Si5–Fe258": 2.22, "Si109–Fe258": 2.23, "Si166–Fe258": 2.17, "O238–Fe258": 2.25}, "broken_bonds_angstrom": {"Si5–Si120": 2.77, "Si119–Si166": 2.7, "Si147–Si166": 3.7}}, {"eV_higher": 1.19, "net_spin_moment_mu_B": 0, "new_bonds_angstrom": {"Si166–Fe258": 2.24, "O215–Fe258": 2.18, "O256–Fe258": 1.8}, "broken_bonds_angstrom": {"Si120–O256": 3.12, "Si147–Si166": 3.92}}, {"eV_higher": 1.4, "net_spin_moment_mu_B": 0, "new_bonds_angstrom": {"Si5–Fe258": 2.22, "Si109–Fe258": 2.11, "Si115–Si120": 2.42, "Si119–Fe258": 2.27, "O256–Fe258": 1.83}, "broken_bonds_angstrom": {"Si5–Si120": 3.55, "Si109–Si120": 2.79, "Si115–O256": 3.24}}, {"eV_higher": 2.04, "net_spin_moment_mu_B": 0, "new_bonds_angstrom": {"Si119–Fe258": 2.25, "Si166–Fe258": 2.25, "O183–Fe258": 1.96, "O238–Fe258": 1.98}}, {"eV_higher": 2.91, "net_spin_moment_mu_B": 0, "new_bonds_angstrom": {"Si5–Fe258": 2.09, "Si111–Fe258": 2.2, "O226–Fe258": 2.03}, "broken_bonds_angstrom": {"Si5–O238": 3.42}}]}}], "charges_tried_and_not_held": {"HSE06": {"+3": "a hole lay in the stack's own filled states, wholly or in part"}, "r²SCAN": {"+4": "a hole lay in the stack's own filled states, wholly or in part", "+3": "a hole lay in the stack's own filled states, wholly or in part", "−3": "an electron lay in the stack's own empty states, wholly or in part", "−4": "an electron lay in the stack's own empty states, wholly or in part"}}, "agreement_of_the_functionals": {"formation_energies_of_one_sign": "5 of 5"}, "run_times": ["r²SCAN relaxation in our DFT code (257 atoms): 65 s on 16 vCPUs (AMD EPYC).", "search of the defect's forms with the learned potential PET-MAD, 2 runs (258 atoms): 360 to 399 s each on 16 vCPUs (Intel Xeon).", "r²SCAN single point with a search for lower states in our DFT code (257 atoms): 113 s on 16 vCPUs (AMD EPYC).", "r²SCAN rough single points on the proposed forms in our DFT code, 7 runs (258 atoms): 38 to 164 s each on 16 vCPUs (AMD EPYC 9755, Intel Xeon 6975P-C).", "r²SCAN relaxation in our DFT code, 98 runs (257 to 258 atoms): 13 to 64 s each on one H100.", "relaxations with a learned potential, and not DFT, 9 runs (258 atoms): 5 to 35 s each on one shared H100.", "r²SCAN single point with a search for lower states in our DFT code, 11 runs (258 atoms): 15 to 34 s each on one H100.", "HSE06 relaxation in our DFT code (257 atoms): 22 s on one H200.", "HSE06 single point with a search for lower states in our DFT code (257 atoms): 37 s on one H200.", "HSE06 relaxation in our DFT code, 17 runs (258 to 515 atoms): 20 to 321 s each on one H100.", "HSE06 single point with a search for lower states in our DFT code, 10 runs (258 atoms): 52 to 211 s each on one H100.", "HISS single point with a search for lower states in our DFT code, 5 runs (258 atoms): 98 to 217 s each on one H100.", "HISS single point with a search for lower states in our DFT code (257 atoms): 46 s on one H200.", "TASK single point with a search for lower states in our DFT code, 5 runs (258 atoms): 15 to 43 s each on one H100.", "TASK single point with a search for lower states in our DFT code (257 atoms): 122 s on 16 vCPUs (AMD EPYC).", "HSE06 relaxation in our DFT code (514 atoms): 777 s on 60 vCPUs (Intel Xeon)."]}